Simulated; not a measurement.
{"fragment": "N", "formula": "N", "covered_by": "CN*, 2 in the cell, or 2.0 a nm²", "face": "Rh(111)", "about": "Part of a network of reactions for the thermal atomic layer deposition of Rh on itself. The slab was cut from the crystal at rev-vdW-DF2's lattice (a = 3.811 Å), and is 6.6 Å thick, with its lowest 50% of atoms held. In rev-vdW-DF2's tests of this slab with Cl, CO and an adatom, a finer k-mesh than the energies' moved an energy of adsorption by up to 0.01 eV (0.6%), a wider cell (where the site was the same) by 0.04 eV (2.1%), and more held layers by 0.06 eV (3.0%), where the percentages are of those energies' mean size. The clean slab has no moment in rev-vdW-DF2, but r²SCAN+rVV10 has a magnetic state that is 3 meV an atom lower, which isn't used.", "method": "Plane-wave PAW DFT in our DFT code. rev-vdW-DF2 made the structures and vibrations, from starts that learned potentials proposed, and r²SCAN+rVV10, optB88-vdW and RPBE are single points on those structures. optB88-vdW is close kin to rev-vdW-DF2, so their agreement shows little. RPBE has no dispersion, so it binds large fragments too weakly, to the slab and to each other. A star marks what is adsorbed. Energies are electronic, with no zero-point energy unless they say so. PET-MAD ran with D3 dispersion. The slab is Rh64, with its lowest 32 atoms held, in a cell of 1.01 nm² by 22.5 Å, with a dipole correction. Its k-mesh is 2×2 shifted for structures and 3×3 shifted for energies, which are extrapolated from a Gaussian smearing of 0.2 eV. Each energy had a search for lower electronic states. rev-vdW-DF2's also tested for a magnet, and the other methods have spin only where it found one. In a bond or a structure the slab's atoms are marked (s) and the layer's (l), and z is from the slab's highest atom under the layer alone. Atoms count as bonded within 1.22 times the sum of their covalent radii plus 0.1 Å, and hollows of different stacking aren't told apart. Wavenumbers are with the slab held still, so by the reduced mass the stretch of a bond to one of its atoms is too low, by up to about half where that atom is much the lighter. The layer is held still too, so the stretch of a heavy atom's bond to one of its light atoms can be several times too low. The layer's copies are spectators, and whatever the equation names is added to them. Every structure has that same count, which stay whole on the slab but are arranged anew, and its energy is taken against the layer alone, as its own search arranged it, which needn't be the lowest way. What is added can squeeze the spectators into the rest of a small cell, which can cost more than on a wide face at this coverage. Only a metal atom that is added, bare or in a complex, may bond to spectators, and not if one of its ligands is their like. Any other bond to one counts as another species, and so as another step. Whether such a layer would form, or last at a process's temperature, isn't tested here.", "the_layer_alone_in_rev-vdW-DF2": {"copies_by_their_bonds": {"C to 3 Rh; N to 2 Rh": 2}}, "known_errors": ["Against 9 binding energies of H, O and small molecules on Ru, Rh and Ir, derived from measurements, the mean absolute error was 0.33 eV (29% of the mean size) in rev-vdW-DF2, 0.49 (43%) in r²SCAN+rVV10, 0.33 (29%) in optB88-vdW and 0.29 (25%) in RPBE. In rev-vdW-DF2, all of them were too strong. RPBE's error is mostly that of NH₃ and two alkanes, which it binds too weakly or not at all. In rev-vdW-DF2, 7 differences between them of over 0.2 eV (0.61 on average) were 25% off, and 100% had the right sign. So rev-vdW-DF2 missed our pass mark (0.2 eV and 25%, with differences under 50% off and 85% right in sign). Trends between faces are barely tested. No measured case had a halogen, a precursor or a large ligand, or was on Mo or a compound.", "That check is of clean faces. Among spectators only two values were checked, water's binding among O on Ru and CO's barrier to burning among O on Rh (with 0.44 of a layer, against the measured 0.5), and the mean absolute error was 0.18 eV (20% of the mean size) in rev-vdW-DF2, 0.33 (37%) in r²SCAN+rVV10, 0.18 (21%) in optB88-vdW and 0.27 (30%) in RPBE. These are too few for a pass.", "A lower arrangement may exist. A fragment that is no step's reactant has seldom had such a start.", "Of 161 random states and tops on covered faces, a search twice as long from another seed found one lower by over 0.1 eV for 29 (18%), by 1.12 eV at most, and only a higher one for 25. It found one for 1 of the 2 that had none.", "In 14 random cases with no spin in the narrower cells, VASP's r²SCAN+rVV10 gave the saddles' heights over their two ends within 0.008 eV of this program's on average (1.0% of their mean size), and 0.04 eV at worst."], "search": "The learned potential PET-MAD relaxed 56 starts, and then 32 changes to the lowest. Another learned potential relaxed the lowest again. DFT relaxed 5 of the proposed structures.", "reaction": "NH3(g) → N* + 1.5 H2(g)", "its_energy_eV": {"covered": {"rev-vdW-DF2": 0.42, "r²SCAN+rVV10": 0.42, "optB88-vdW": 0.43, "RPBE": 0.83, "range": "0.41 eV, 78% of their mean size (0.01 eV without RPBE)", "signs": "agree"}, "clean": {"rev-vdW-DF2": 0.35, "r²SCAN+rVV10": 0.34, "optB88-vdW": 0.36, "RPBE": 0.77}}, "rise_from_the_clean_face_eV": {"rev-vdW-DF2": 0.07, "r²SCAN+rVV10": 0.08, "optB88-vdW": 0.06, "RPBE": 0.06, "range": "0.02 eV, of values near zero (0.02 eV without RPBE)", "signs": "agree"}, "in_rev-vdW-DF2": {"bonded": "N to 3 Rh", "bonded_on_the_clean_face": "N to 3 Rh", "bonds_to_the_slab_Å": {"N1–Rh(s)": [1.89, 1.89, 1.9]}, "bader_charge_e": -0.67, "work_function_eV": {"the_layer_alone": 5.87, "with_it": 5.96}, "wavenumbers_cm-1": "467 475 525", "to_the_nearest_spectators_Å": ["N1–C(l) 3.96", "N1–N(l) 5.50"], "structure_Å": "N1 0.00 0.00 1.00; Rh(s) -1.39 -0.80 0.01; Rh(s) 1.40 -0.82 0.01; Rh(s) -0.01 1.61 0.02; C(l) 2.73 2.85 1.38; N(l) -2.04 5.03 1.92"}, "run_times": ["a search for a fragment's layers with the learned potential PET-MAD (96 atoms): 2,444 s on 16 vCPUs (AMD EPYC).", "anneals by molecular dynamics, and relaxations with a learned potential, and not DFT (68 atoms): 172 s on one shared H100.", "relaxations with a learned potential, and not DFT, 2 runs (68 to 69 atoms): 2 s each on one shared H100.", "rev-vdW-DF2 relaxation of a slab in our DFT code, 9 runs (68 to 69 atoms): 46 to 422 s each on 16 vCPUs (AMD EPYC, Intel Xeon).", "rev-vdW-DF2 single point on a slab in our DFT code, with a search for lower electronic states, 3 runs (68 to 69 atoms): 26 to 283 s each on 16 vCPUs (AMD EPYC).", "a search for a fragment's poses with the learned potential PET-MAD (65 atoms): 45 s on 16 vCPUs (AMD EPYC).", "a search for a fragment's poses among spectators with the learned potential PET-MAD (69 atoms): 184 s on 16 vCPUs (Intel Xeon).", "r²SCAN+rVV10 single point on a slab in our DFT code, with a search for lower electronic states, 2 runs (68 to 69 atoms): 99 to 225 s each on 16 vCPUs (AMD EPYC).", "optB88-vdW single point on a slab in our DFT code, with a search for lower electronic states, 2 runs (68 to 69 atoms): 40 to 62 s each on 16 vCPUs (AMD EPYC).", "RPBE single point on a slab in our DFT code, with a search for lower electronic states, 2 runs (68 to 69 atoms): 29 to 52 s each on 16 vCPUs (AMD EPYC, Intel Xeon).", "rev-vdW-DF2 force constants of an adsorbate by finite differences in our DFT code (69 atoms): 147 s on 16 vCPUs (Intel Xeon)."]}